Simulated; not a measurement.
{"formula": "HfRh7As2", "space_group": "I4/mmm", "property": "relaxed structure and formation energy", "method": {"name": "r²SCAN", "program": "dft", "known_error": "On compounds other than oxides and halides in our tests, it missed measured formation enthalpies by 0.06 eV per atom and volumes by 1.6% on average. Its competing phases and elements may have used any of our builds. Put on one zero, their energies agreed within 0.13 meV per atom in nine of ten, but about one magnetic run in fifty ended in another state."}, "notes": ["A learned potential took the relaxation's first steps, and DFT finished it. No distortion of lower symmetry was looked for, except any that an order of spins or orbitals brings, so the crystal may be unstable against one.", "The values with spin–orbit coupling rest on a further run, with no atom moved. All the others leave it out.", "The hull is built from a list of measured and predicted phases of these elements, in the same method. Most of those were relaxed by a learned potential and then loosely by DFT, which in a few left the potential's cell as it was.", "In our tests the cohesive energies of 22 transition metals missed by 0.4 eV per atom on average, and a compound carries its elements' errors in proportion.", "The states at the Fermi level are averaged over about 0.1 eV.", "A label such as Rh1 counts that element's sites, in the structure's order.", "The formation energy is relative to hcp Hf, fcc Rh and black As (not its usual form).", "Our list of phases has no other structure of this formula, so none was compared."], "structure": {"cell": {"a": 3.981, "c": 19.267}, "sites": [["Hf", "2a", 0, 0, 0], ["Rh", "2b", 0, 0, 0.5], ["Rh", "4d", 0, 0.5, 0.25], ["Rh", "8g", 0, 0.5, 0.1005], ["As", "4e", 0, 0, 0.3248]], "relaxed_in": "r²SCAN", "before_relaxation": {"source": "a calculated one from the Alexandria database", "space_group": "I4/mmm", "cell": {"a": 4.02, "c": 19.4}, "sites": [["Hf", "2a", 0, 0, 0], ["Rh", "2b", 0, 0, 0.5], ["Rh", "4d", 0, 0.5, 0.25], ["Rh", "8g", 0, 0.5, 0.1001], ["As", "4e", 0, 0, 0.3251]]}}, "values": {"formation_energy_eV_per_atom": -0.612, "energy_above_hull_meV_per_atom": 15, "cohesive_energy_eV_per_atom": 5.63, "band_gap_eV": 0.0, "states_at_fermi_level_per_eV_per_atom": 0.65, "unenhanced_sommerfeld_coefficient_mJ_per_K2_per_mol_of_atoms": 1.54, "density_g_per_cm3": 11.4, "volume_Å3_per_atom": 15.27, "magnetic_order": "none", "formation_energy_with_spin_orbit_eV_per_atom": -0.609, "band_gap_with_spin_orbit_eV": 0.0, "states_at_fermi_level_with_spin_orbit_per_eV_per_atom": 0.66, "dimensions_of_bonding": 3, "is_polar": false, "nearest_neighbours_Å": {"Rh–As": 2.46, "Hf–Rh": 2.78, "Rh–Rh": 2.78}, "neighbours": {"Hf": "12 Rh (8 at 2.78 and 4 at 2.82 Å) [cuboctahedron]", "Rh1": "8 Rh at 2.78 Å and 4 Hf at 2.82 Å [cuboctahedron]", "Rh2": "4 As at 2.46 Å and 6 Rh (4 at 2.82 and 2 at 2.88 Å) [RhAs₄ tetrahedron]", "Rh3": "2 As at 2.46 Å (108° apart), 2 Hf at 2.78 Å and 7 Rh (2 at 2.78, 4 at 2.82 and 1 at 2.88 Å)", "As": "8 Rh at 2.46 Å [AsRh₈ cube]"}, "shortest_distances_of_other_pairs_Å": {"Hf–Hf": 3.98}, "lowest_mixture_of_other_formulas": [{"formula": "Rh2As", "space_group": "Fm-3m", "share_of_atoms": 0.6, "formation_energy_eV_per_atom": -0.525, "structure_is_from": "the Materials Project"}, {"formula": "HfRh3", "space_group": "Pm-3m", "share_of_atoms": 0.4, "formation_energy_eV_per_atom": -0.779, "structure_is_from": "the Materials Project"}], "energy_above_that_mixture_meV_per_atom": 15}, "notes_on_the_results": {"notes": ["Through its 4 As, Rh2 shares edges with 6 Rh, and corners with 16 Rh (Rh–As–Rh 108 to 180°). Through its 2 As, Rh3 shares an edge with 1 Rh, and corners with 12 Rh (Rh–As–Rh 70 to 180°). That count leaves out Hf.", "No lower state came from starting with parallel or opposed spins."]}, "run_times": {"relaxation_and_ground_state": ["The learned potential PET-MAD, first guess at the structure, which DFT may not use (10 atoms): 16 s on 4 vCPUs (AMD EPYC).", "r²SCAN single point, 8 runs: from 8 s (10 atoms, 200 k-points, light settings) to 36 s (20 atoms, 100 k-points, spin-polarised, light settings) on 4 vCPUs (AMD EPYC), summing to 2.1 min.", "r²SCAN single point, 2 runs (20 atoms, 100 k-points, spin-polarised, light settings): 10 to 20 s each on 16 vCPUs (AMD EPYC).", "r²SCAN relaxation (10 atoms, 256 k-points, 5 steps): 19 s on 4 vCPUs (AMD EPYC).", "r²SCAN relaxation (10 atoms, 675 k-points, 4 steps): 11 s on 16 vCPUs (AMD EPYC).", "r²SCAN single point with band energies (10 atoms, 288 k-points, bands at 157 k-points): 10 s on 16 vCPUs (AMD EPYC).", "r²SCAN single point with density of states (10 atoms, 144 k-points, 1,152-point k-mesh for the density of states): 22 s on 4 vCPUs (AMD EPYC).", "r²SCAN+SOC single point with density of states (10 atoms, 144 k-points, 1,152-point k-mesh for the density of states): 32 s on 16 vCPUs (AMD EPYC).", "Together these used 34 vCPU-minutes."]}}